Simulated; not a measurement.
{"formula": "Cu3Zn4Ga", "space_group": "Pmma", "property": "Bader charges", "method": {"name": "r²SCAN, with Bader's analysis of the density", "program": "our DFT code", "known_error": "In our tests on over 100 crystals, our DFT code's and VASP's mean charges of an element differed by 0.01 e in the median, and by about 0.3 e at most, in perchlorates, where our DFT code's match a calculation with all the electrons."}, "notes": ["A Bader charge is not an oxidation state: in a salt it's usually smaller, and in an alloy it also counts how the atoms share the space.", "Our own script averages the atoms' charges, and gives any maximum of the density on a bond between two like atoms of a non-metal or metalloid to those atoms.", "Electrons between the atoms, as in an electride, count as an atom's unless the density has a maximum there."], "structure": {"cell": {"a": 8.487, "b": 5.363, "c": 4.579}, "sites": [["Cu", "2a", 0, 0, 0], ["Cu", "2e", 0.25, 0, 0.339], ["Cu", "2f", 0.25, 0.5, 0.3315], ["Zn", "4h", 0, 0.2426, 0.5], ["Zn", "4k", 0.25, 0.2413, 0.8378], ["Ga", "2b", 0, 0.5, 0]], "relaxed_in": "r²SCAN", "starting_structure": "a calculated one from the Alexandria database"}, "values": {"mean_charges_e": {"Cu": -0.15, "Zn": 0.12, "Ga": -0.02}, "mean_basin_volumes_Å3": {"Cu": 12.9, "Zn": 12.7, "Ga": 14.5}}, "ground_state": {"method": "r²SCAN", "program": "our DFT code", "energy_above_hull_meV_per_atom": 64, "magnetic_order": "none"}, "run_times": {"this_property": ["Our DFT code, r²SCAN single point with Bader charges (16 atoms, 432 k-points): 36 s on 16 vCPUs (Intel Xeon)."]}}